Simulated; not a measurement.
{"series": "Decomposition of RhH(L)4 in the gas", "what_changes": "the ligand L", "about": "These values are gathered from the members' own records, and the series may have further members that aren't given here. A pair of members is compared in the methods that have both. The methods disagree on it if two put it in opposite orders, each by more than any stated margin, and it's otherwise too close to tell if one is within that margin. Signs are counted likewise. A percentage is null where the mean size is within the margin. Agreement between methods doesn't show that they're right.", "quantities": [{"quantity": "log10 of the forward rate per second of the first step of decomposition, or of a ceiling on it, at 300 °C", "methods_and_checks": ["Single points in Gaussian bases in the DFT code, on PBE0-D3(BJ) structures, for the single steps that a search with the learned potential OrbMol-v2 found likeliest. Saddles have transition-state theory's rates, and bonds that break without one a ceiling, from rejoining at every collision. The rates are for 10 Pa of the vapour in 100 Pa of N2, and are forward ones alone, so less is lost where the products rejoin. Surfaces, chains and routes of several steps aren't counted, and can be far faster. Against 5 measured rates of silanes' and aluminium alkyls' eliminations at high pressure, the rates were off by a mean factor of 18.1 in ωB97M-V, 19.8 in PBE0-D3(BJ) and 86.0 in r²SCAN-D4. As free-energy barriers, in ωB97M-V, 8 differences between them of over 0.2 eV (0.68 on average) were 29% off, and 100% had the right sign. So ωB97M-V missed our pass mark (tenfold, with differences under 50% off and 85% right in sign). No transition metal's rate was checked, nor the slowing at low pressure."], "members": [{"member": "RhH(CO)4", "note": "In ωB97M-V at 300 °C the fastest is RhH(CO)4 → RhH(CO)3 + CO, which has only a ceiling. It's for single molecules, with no oligomer counted.", "ωB97M-V": 6.5, "PBE0-D3(BJ)": 5.9, "r²SCAN-D4": 5.5, "ωB97M(2)": 5.9, "CCSD(T)": 6.2}, {"member": "RhH(PF3)4", "note": "In ωB97M-V at 300 °C the fastest is RhH(PF3)4 → RhH(PF3)3 + PF3, which has only a ceiling. It's for single molecules, with no oligomer counted.", "ωB97M-V": 6.6, "PBE0-D3(BJ)": 6.5, "r²SCAN-D4": 6.3, "ωB97M(2)": 6.4, "CCSD(T)": 6.5}], "agreement": {"margin": 0.5, "all methods": {"on_each_member's_sign": {"agree": 2, "disagree": 0}, "on_each_pair's_order": {"agree": 0, "disagree": 0, "too_close_to_tell": 1}}, "PBE0-D3(BJ) against ωB97M-V": {"on_each_member's_sign": {"agree": 2, "disagree": 0}, "on_each_pair's_order": {"agree": 0, "disagree": 0, "too_close_to_tell": 1}, "mean_difference": -0.35, "mean_absolute_difference_as_percent_of_the_mean_size": 5.3, "mean_absolute_difference_in_changes_between_members_as_percent_of_their_mean_size": null}, "r²SCAN-D4 against ωB97M-V": {"on_each_member's_sign": {"agree": 2, "disagree": 0}, "on_each_pair's_order": {"agree": 0, "disagree": 0, "too_close_to_tell": 1}, "mean_difference": -0.65, "mean_absolute_difference_as_percent_of_the_mean_size": 9.9, "mean_absolute_difference_in_changes_between_members_as_percent_of_their_mean_size": null}, "ωB97M(2) against ωB97M-V": {"on_each_member's_sign": {"agree": 2, "disagree": 0}, "on_each_pair's_order": {"agree": 0, "disagree": 0, "too_close_to_tell": 1}, "mean_difference": -0.4, "mean_absolute_difference_as_percent_of_the_mean_size": 6.1, "mean_absolute_difference_in_changes_between_members_as_percent_of_their_mean_size": null}, "CCSD(T) against ωB97M-V": {"on_each_member's_sign": {"agree": 2, "disagree": 0}, "on_each_pair's_order": {"agree": 0, "disagree": 0, "too_close_to_tell": 1}, "mean_difference": -0.2, "mean_absolute_difference_as_percent_of_the_mean_size": 3.1, "mean_absolute_difference_in_changes_between_members_as_percent_of_their_mean_size": null}}}]}